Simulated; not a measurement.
{"formula": "Sr2ScGaO5", "space_group": "Ima2", "property": "point defect", "of": {"defect": "Zr on Sc's site"}, "method": {"name": "DD-RSH-CAM supercell at one k-point, with the atoms held where r²SCAN left them after a search in PBEsol, and corrected for its size", "program": "VASP 6.6.1, with our DFT code for the band gap and the permittivities, and pydefect 0.10.1 for the correction", "known_error": "Seventeen donors' levels were 0.19 eV from measured ones on average, but the six deeper than 0.1 eV were 0.4 off and the worst 1.7."}, "notes": ["Charges from +1 to −1 were calculated, in a supercell of 90 atoms whose images lie 11.8 Å apart. There, at one mean-value k-point, away from Γ, VASP relaxed eleven defect structures with PBEsol, and then, with r²SCAN, the best at each charge that the defect held. A relaxation stops, often at its first step in the second functional, once it is predicted to gain under 4 meV more in the first or 8 meV in the second, and that gain is counted. One that runs out of steps may have up to 50 meV left. The size correction (after Kumagai and Oba) uses a static permittivity of 12 to 21 by axis.", "VASP then ran DD-RSH-CAM on three of the defect's structures and on the perfect cell, with the atoms held. Those are the states that were stable in r²SCAN or might become so, with any other spin that lay lowest in PBEsol but that neither of the two could hold, and the hybrid hasn't tested any other charge. The valence-band top is the perfect cell's highest level, moved by r²SCAN's step from its k-point to the true top, and the gap of 6.0 eV is DD-RSH-CAM's by our DFT code. DD-RSH-CAM's share of exact exchange falls from 100% at short range to 27% at long range, which is the inverse of the crystal's electronic permittivity, and is half way between at 0.3 Å.", "Only the nearest neighbours are listed, so longer bonds may be left out.", "In our tests on nine oxides of Zn, Cd or main-group metals, DD-RSH-CAM's gap was always wider than the measured one, by 0.7 eV on average. So this gap may be too wide, and levels may lie nearer one edge or both than is given.", "The remaining notes are on the crystal's structure and ground state.", "The gap in r²SCAN is typically 20 to 30% too narrow, by our tests."], "caution": "Some of these results are doubtful; see the notes after them.", "values": {"host_band_gap_eV": 6.0, "stable_charges": null, "transition_levels": [{"charges": "+1/-1", "above_valence_band_eV": null, "below_conduction_band_eV": null}]}, "structure": {"cell": {"a": 15.112, "b": 5.925, "c": 5.697}, "sites": [["Sr", "8c", 0.1116, 0.0205, 0], ["Sc", "4a", 0, 0, 0.4937], ["Ga", "4b", 0.25, 0.5722, 0.0238], ["O", "4b", 0.25, 0.6592, 0.3447], ["O", "8c", 0.012, 0.7465, 0.2459], ["O", "8c", 0.1441, 0.0663, 0.4721]], "relaxed_in": "r²SCAN", "starting_structure": "a calculated one from the Materials Project"}, "ground_state": {"method": "r²SCAN", "program": "our DFT code", "energy_above_hull_meV_per_atom": 0, "magnetic_order": "none"}, "notes_on_the_results": {"notes": ["The study in r²SCAN has these doubts. At a charge of −1, but for the move of the conduction-band bottom to HSE06's, electrons are bound hardly more deeply than in the perfect crystal, if at all, and may lie on the host. So that charge isn't counted. Whether a charge more negative than +1 is stable isn't known, since that turns on an energy that this method can't give. The hybrid ran only on its structures, so a level beside a charge of −1 isn't settled here either.", "As the Fermi level rises through the gap, the defect's charge seems to go from +1 to −1. (+1/−1) isn't settled, and came out 5.13 eV above the valence-band top and 0.86 eV below the conduction-band bottom. It takes more than one electron at once (negative U), and there the charge 0 lies 0.47 eV higher.", "Counting from the valence-band top, the study from r²SCAN's energies, in HSE06's gap of 4.5 eV, has (+1/−1) at 3.98 eV. That puts (+1/−1) 0.53 eV below HSE06's conduction-band bottom. Not all of that study's levels are settled.", "At a charge of +1, it has 6 O at 2.05 to 2.19 Å, where Sc had 6 O at 2.06 to 2.22 Å. At a charge of −1, it has 6 O at 2.03 to 2.25 Å, where Sc had 6 O at 2.06 to 2.22 Å, and one Ga atom has moved 1.0 Å off its site.", "Where Zr has a partly filled d or f shell, its levels are less sure, since its structures and spins come from semilocal functionals, and a hybrid too can misplace such a shell. At a charge of −1 the extra electrons spread widely from each of the search's usual starting structures that settled in PBEsol, whose conduction band lies too low. So four distorted starting structures were relaxed again at a k-point where that band lies 0.40 eV higher. The lowest structure that kept those electrons localised was relaxed in r²SCAN at the usual k-point, and kept them there too."]}, "run_times": {"this_property": ["Our DFT code, r²SCAN DFPT permittivity and Born charges with their ground state (18 atoms, 32 k-points, further k-points of its own for the field's response): 38 s on 4 vCPUs (AMD EPYC 9R45).", "Our DFT code, RPA@r²SCAN dielectric matrix at one q-point with its ground state (18 atoms, 4 k-points, 1,064 empty bands, 150 eV screening cutoff): 39 s on 16 vCPUs (AMD EPYC).", "Our DFT code, DD-RSH-CAM single point (18 atoms, 32 k-points): 53 s on 16 vCPUs (AMD EPYC 9R45).", "Our DFT code, r²SCAN single point (18 atoms, 32 k-points): 11 s on 4 vCPUs (AMD EPYC).", "Our DFT code, HSE06 single point (18 atoms, 32 k-points): 54 s on 16 vCPUs (AMD EPYC).", "Our DFT code, r²SCAN single point with band energies (18 atoms, 75 k-points, bands at 4 k-points): 16 s on 4 vCPUs (AMD EPYC).", "Our DFT code, r²SCAN DFPT Γ-point phonons, permittivity and Born charges with their ground state (18 atoms, 32 k-points, further k-points of its own for the field's response): 6.7 min on 4 vCPUs (AMD EPYC 7R43).", "pydefect, finite-size charge corrections, 17 runs: 2 to 3 s each on 4 vCPUs, summing to 40 s.", "Its runs, timed or not, include those on the perfect crystal, and the semilocal search for the defect's structures."]}}